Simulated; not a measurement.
{"formula": "Zr4Ni3Cu", "space_group": "Pmm2", "property": "relaxed structure and formation energy", "method": {"name": "r²SCAN", "program": "dft", "known_error": "On alloys and other crystals with few anions or none in our tests, it missed measured formation enthalpies by 0.05 eV per atom and volumes by 1.5% on average. Its competing phases and elements may have used any of our builds. Put on one zero, their energies agreed within 0.13 meV per atom in nine of ten, but about one magnetic run in fifty ended in another state."}, "notes": ["A learned potential took the relaxation's first steps, and DFT finished it. No distortion of lower symmetry was looked for, except any that an order of spins or orbitals brings, so the crystal may be unstable against one.", "The hull is built from a list of measured and predicted phases of these elements, in the same method. Most of those were relaxed by a learned potential and then loosely by DFT, which in a few left the potential's cell as it was.", "In our tests the cohesive energies of 22 transition metals missed by 0.4 eV per atom on average, and a compound carries its elements' errors in proportion.", "The states at the Fermi level are averaged over about 0.1 eV.", "A label such as Zr1 counts that element's sites, in the structure's order.", "The formation energy is relative to ω-Zr (lower in r²SCAN than its usual form), ferromagnetic fcc Ni and fcc Cu.", "Our list of phases has no other structure of this formula, so none was compared."], "caution": "Some of these results are doubtful; see the notes after them.", "structure": {"cell": {"a": 3.28, "b": 4.076, "c": 10.054}, "sites": [["Zr", "1a", 0, 0, 0], ["Zr", "1b", 0, 0.5, 0.2856], ["Zr", "1c", 0.5, 0, 0.505], ["Zr", "1d", 0.5, 0.5, 0.7775], ["Ni", "1a", 0, 0, 0.7232], ["Ni", "1b", 0, 0.5, 0.5588], ["Ni", "1c", 0.5, 0, 0.2227], ["Cu", "1d", 0.5, 0.5, 0.0652]], "relaxed_in": "r²SCAN", "before_relaxation": {"source": "a calculated one from the Alexandria database", "space_group": "Pmm2", "cell": {"a": 3.315, "b": 4.132, "c": 10.006}, "sites": [["Zr", "1a", 0, 0, 0], ["Zr", "1b", 0, 0.5, 0.2894], ["Zr", "1c", 0.5, 0, 0.5059], ["Zr", "1d", 0.5, 0.5, 0.7811], ["Ni", "1a", 0, 0, 0.7237], ["Ni", "1b", 0, 0.5, 0.5621], ["Ni", "1c", 0.5, 0, 0.225], ["Cu", "1d", 0.5, 0.5, 0.0675]]}}, "values": {"formation_energy_eV_per_atom": -0.366, "energy_above_hull_meV_per_atom": 17, "cohesive_energy_eV_per_atom": 5.44, "band_gap_eV": 0.0, "states_at_fermi_level_per_eV_per_atom": 0.62, "unenhanced_sommerfeld_coefficient_mJ_per_K2_per_mol_of_atoms": 1.47, "density_g_per_cm3": 7.47, "volume_Å3_per_atom": 16.8, "magnetic_order": "ferromagnetic", "kind_of_order_is_decided_in_this_method": false, "net_moment_μB_per_formula_unit": 0.37, "dimensions_of_bonding": 3, "is_polar": true, "nearest_neighbours_Å": {"Ni–Cu": 2.58, "Ni–Ni": 2.62, "Zr–Ni": 2.67, "Zr–Cu": 2.7}, "neighbours": {"Zr1": "4 Cu at 2.70 Å, 3 Ni at 2.78 Å and 8 Zr (2 at 3.28, 4 at 3.44 and 2 at 3.52 Å)", "Zr2": "5 Ni (4 at 2.69 and 1 at 2.75 Å), 2 Cu at 2.76 Å and 8 Zr (2 at 3.28, 4 at 3.42 and 2 at 3.52 Å)", "Zr3": "7 Ni (4 at 2.67, 2 at 2.74 and 1 at 2.84 Å) and 8 Zr (2 at 3.28, 2 at 3.41 and 4 at 3.42 Å)", "Zr4": "6 Ni (4 at 2.67 and 2 at 2.74 Å), 1 Cu at 2.89 Å and 8 Zr (2 at 3.28, 2 at 3.41 and 4 at 3.44 Å)", "Ni1 and Ni2": "2 Ni at 2.62 Å and 7 Zr at 2.67 to 2.78 Å", "Ni3": "2 Cu at 2.58 Å and 7 Zr (4 at 2.69, 2 at 2.78 and 1 at 2.84 Å)", "Cu": "2 Ni at 2.58 Å and 7 Zr (4 at 2.70, 2 at 2.76 and 1 at 2.89 Å)"}, "shortest_distances_of_other_pairs_Å": {"Cu–Cu": 3.28}, "lowest_mixture_of_other_formulas": [{"formula": "ZrNi", "space_group": "Cmcm", "share_of_atoms": 0.75, "formation_energy_eV_per_atom": -0.456, "structure_is_from": "the Materials Project"}, {"formula": "Zr7Cu10", "space_group": "Cmce", "share_of_atoms": 0.164, "formation_energy_eV_per_atom": -0.183, "structure_is_from": "the Materials Project"}, {"formula": "Zr2Cu", "space_group": "I4/mmm", "share_of_atoms": 0.086, "formation_energy_eV_per_atom": -0.128, "structure_is_from": "the Materials Project"}], "energy_above_that_mixture_meV_per_atom": 17}, "notes_on_the_results": {"notes": ["The relaxed crystal is itself among the listed phases, one from Alexandria.", "The magnetic order is undecided, since a rougher run with opposed spins, which are slight within the atomic spheres, ended near or below parallel spins and wasn't followed up. DFT often gives a metal weak moments that the real one lacks, so this one's may not be real."]}, "run_times": {"relaxation_and_ground_state": ["The learned potential PET-OMat, first guess at the structure, which DFT may not use (8 atoms): 6 s on 4 vCPUs (AMD EPYC).", "r²SCAN single point, 8 runs (8 atoms): from 14 s (252 k-points, light settings) to 37 s (640 k-points) on 4 vCPUs (AMD EPYC), summing to 3.9 min.", "r²SCAN single point, 6 runs (spin-polarised): from 23 s to 43 s (both of those: 16 atoms, 126 k-points, light settings) on 16 vCPUs (AMD EPYC), summing to 3.1 min.", "r²SCAN relaxation, 3 runs (8 atoms): from 19 s (640 k-points, 5 steps) to 45 s (640 k-points, spin-polarised, 4 steps) on 16 vCPUs (AMD EPYC), summing to 89 s.", "r²SCAN single point with band energies (8 atoms, 640 k-points, bands at 300 k-points, spin-polarised): 39 s on 16 vCPUs (AMD EPYC).", "Together these used 99 vCPU-minutes."]}}